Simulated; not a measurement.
{"formula": "Ba2PtTiO6", "space_group": "Fm-3m", "property": "band gap under pressure", "method": {"name": "r²SCAN, from cells of slightly less and more volume with the shape and atoms relaxed, at 0 K", "program": "dft", "known_error": "In our tests of r²SCAN on nine mostly stiff crystals without moments, the gap's dE/d ln V was on average 1.0 eV from the measured one and its dE/dP 7 meV per GPa, though a soft crystal's error per GPa can be many times that."}, "notes": ["The slopes leave out spin–orbit coupling, which can change them.", "The remaining notes are on the crystal's structure and ground state.", "In our tests on compounds of Rh, Ir, Pd, Pt or Au with oxygen or a halogen, the gap in r²SCAN was typically 30 to 50% narrower than HSE06's, which may itself be too wide."], "structure": {"cell": {"a": 8.018}, "sites": [["Ba", "8c", 0.25, 0.25, 0.25], ["Pt", "4a", 0, 0, 0], ["Ti", "4b", 0.5, 0.5, 0.5], ["O", "24e", 0.2536, 0, 0]], "relaxed_in": "r²SCAN", "starting_structure": "a calculated one from the Alexandria database"}, "values": {"gap_slope_with_pressure_meV_per_GPa": 19.4, "gap_slope_with_log_volume_eV": -3.5, "least_direct_gap_slope_with_log_volume_eV": -3.53, "hydrostatic_bulk_modulus_GPa": 180}, "ground_state": {"method": "r²SCAN", "program": "dft", "energy_above_hull_meV_per_atom": 19, "band_gap_eV": 1.27, "band_gap_with_spin_orbit_eV": 1.18, "magnetic_order": "none"}, "notes_on_the_results": {"notes": ["With 2% less and more volume (steps of 0.02 in ln V), and the shape and atoms relaxed, the pressure changes by +3.78 and −3.44 GPa, which is a bulk modulus of 180 GPa.", "The r²SCAN gap changes by +71 meV when squeezed and by −69 meV when stretched, so dE/d ln V is −3.50 eV and dE/dP is 19.4 meV per GPa.", "The least direct gap changes by +72 meV when squeezed and by −70 meV when stretched, so its dE/d ln V is −3.53 eV and its dE/dP is 19.6 meV per GPa."]}, "run_times": {"this_property": ["r²SCAN relaxation in a fixed cell, 3 runs (10 atoms, 7×7×7 k-mesh): from 9 s (1 step) to 11 s (3 steps) on 4 vCPUs (AMD EPYC), summing to 30 s.", "r²SCAN single point with band energies, 3 runs (10 atoms, 4×4×4 k-mesh, bands at 23 k-points): 7 to 9 s each on 4 vCPUs (AMD EPYC), summing to 24 s.", "Together these used 3.6 vCPU-minutes."]}}